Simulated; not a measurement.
{"material": "amorphous SiO₂/largely crystalline HfO₂ with an oxide layer of 75% In and 25% Ta", "family": "dipole layers between amorphous silica and largely crystalline hafnia", "design": {"dopant": "Ta", "codopant": "In", "share": 75}, "added_cations_1e14_per_cm2": {"In": 5.44, "Ta": 1.81}, "method": "Learned potentials made this structure. NEP89 quenched the two films, and PET-MAD relaxed them, and then, with every mass set to 25 u, melted the middle of the stack at 5000 K, held it at 3200 K for 4.5 ps, cooled it to 1400 K in 9 ps and then to 100 K, and relaxed it. r²SCAN at 500 eV (PAW, Γ point, dipole correction) then relaxed it for up to 12 steps, towards 0.12 eV/Å. Atoms tagged 0 stayed where the potentials put them, and those tagged 2 moved as one body. The undoped stacks' and crystalline oxides' values were calculated beforehand in the DFT code, with the same PAW files. A threshold shift is the vacuum step of a blank, which is the same stack with a layer of HfO₂, less this stack's.", "check_against_measurements": "This method missed its check: for six elements, differences between mean shifts were 0.32 V off, where 0.25 was allowed and predicting no change gives 0.44. That supports a large change's direction, and not its size. The other quantities are unchecked. No measured shift was compared for In.", "limits": "There is no silicon channel, gate metal or fixed charge, and the layer was put at the interface by hand. The potentials have no explicit long-range electrostatics. PET-MAD's energies favour large dipoles more than r²SCAN's do, so it probably exaggerates differences between layers. The slab's free faces can set its gap. The melt's height is fixed by an assumed volume for each oxide, which the added thickness mostly repeats.", "note": "This is one small glass. Its step scatters from glass to glass by 0.6 to 1.2 V, depending on the layer, so only the mean of many is a prediction. A state's shares are as the DFT code divides it among the atoms, and another division would give other shares.", "zero_of_the_shifts": "The blank only adds HfO₂ to HfO₂, which should shift nothing, yet its vacuum step lies 0.26 ± 0.05 V from that of the stack with no layer, for an unknown cause. So the zero of these shifts is unsure by about that much, and those from the blank were mostly more negative than the measured ones. This layer's mean shift is negative from the blank and positive from the stack with no layer, so the calculation doesn't show which way it moves a threshold.", "threshold_shift_of_all_cells_V": {"mean": -0.159, "standard_error": 0.066, "cells": 127, "mean_from_the_stack_with_no_layer": 0.106}, "r2SCAN": {"vacuum_step_hafnia_less_silica_eV": -1.215, "slab_gap_eV": 3.549, "highest_filled_state_shares": {"O": 0.95, "Si": 0.01, "Hf": 0.02, "In": 0.01, "Ta": 0.0}, "lowest_empty_state_shares": {"O": 0.53, "Si": 0.04, "Hf": 0.03, "In": 0.35, "Ta": 0.05}, "threshold_shift_V": -0.607, "largest_force_left_eV_per_angstrom": 0.112, "dopants": {"In": {"effective_coordination_number": 4.8, "oxygen_bond_angstrom": 2.113, "share_of_its_oxygens_on_Si": 0.4, "share_of_its_oxygens_on_Hf": 0.45}, "Ta": {"effective_coordination_number": 4.63, "oxygen_bond_angstrom": 1.92, "share_of_its_oxygens_on_Si": 0.1, "share_of_its_oxygens_on_Hf": 0.6}}, "Si_O_Si_bridges": 43, "oxygens_on_one_Si": 10, "O_O_bonds": 0}, "structure_from_the_learned_potentials": {"cell_angstrom": [10.5, 10.5, 29.0], "elements": "O O Si O O O O O O Si Si Si Si O O Si O Si O O O Si Si O O Si O O Si O O O O Si O Si Si O O Si O O O O O O O O Si O O O Si O O O O Si Si Si Si O Si Si O O O O O Si O O Hf O O Hf O Hf Hf O O O Hf Hf O O Hf O Hf O Hf O O O Hf O Hf O O O O O Hf O O O O O O O O O O O O O O O O Hf O O Hf Hf O O O Hf O O Hf Hf O O O Hf O O Hf Hf O Hf Hf Hf O O In Ta O O O In O In O Ta O O O O In O O In In O", "tags": "1100100101001000111011101110101010011110011010010110010101100001001110102121212121212111222222121111122122221112111121111112112222112222122121221111111111111111111111", "positions_angstrom": [[0.73, 3.523, 12.286], [4.373, 8.436, 9.914], [0.344, 5.976, 6.236], [9.718, 9.804, 5.425], [4.458, 2.047, 10.154], [4.152, 6.838, 7.923], [7.251, 0.693, 5.309], [8.91, 4.408, 11.413], [0.529, 8.757, 7.544], [6.887, 9.914, 11.479], [0.458, 9.596, 8.916], [3.5, 6.407, 6.496], [5.805, 5.381, 11.938], [6.832, 5.11, 6.786], [0.654, 3.058, 7.968], [5.507, 4.121, 6.655], [6.862, 10.268, 9.871], [9.603, 8.585, 11.233], [8.017, 5.636, 9.21], [6.113, 8.684, 7.929], [1.921, 2.195, 10.139], [4.664, 3.644, 9.739], [8.434, 5.797, 10.781], [4.323, 5.068, 6.04], [0.439, 9.112, 12.042], [1.941, 9.376, 11.437], [5.563, 4.833, 13.44], [5.189, 3.599, 8.163], [0.612, 2.085, 9.245], [5.562, 2.706, 5.783], [7.15, 6.238, 11.681], [8.28, 10.356, 7.513], [6.818, 0.684, 12.51], [6.818, 10.139, 8.196], [4.544, 0.043, 5.393], [3.148, 1.745, 11.061], [5.161, 4.949, 15.057], [5.664, 8.939, 11.992], [9.633, 9.228, 9.745], [5.759, 1.071, 5.946], [3.595, 9.379, 7.544], [4.574, 6.443, 11.74], [5.792, 4.236, 10.788], [9.48, 6.137, 7.166], [3.342, 2.661, 12.42], [8.721, 3.647, 7.517], [3.735, 7.748, 5.534], [1.722, 9.17, 9.842], [0.486, 8.895, 5.91], [9.861, 2.344, 10.219], [9.555, 6.962, 11.054], [1.92, 6.02, 6.714], [4.563, 8.34, 8.348], [9.242, 2.058, 12.805], [1.916, 9.595, 5.465], [3.319, 4.482, 10.142], [0.292, 7.362, 5.34], [4.437, 8.035, 11.463], [6.73, 0.827, 14.13], [8.717, 0.44, 6.041], [3.476, 9.358, 5.915], [0.119, 4.393, 5.758], [10.071, 3.192, 6.752], [9.79, 3.076, 11.685], [9.642, 1.796, 6.04], [0.574, 0.648, 8.54], [2.965, 8.31, 12.091], [2.795, 0.262, 11.596], [7.188, 2.139, 14.901], [8.234, 5.179, 7.654], [8.25, 9.128, 11.896], [5.866, 0.78, 7.542], [6.665, 5.859, 22.164], [10.336, 5.662, 19.741], [4.916, 6.973, 21.873], [6.649, 6.892, 18.188], [6.664, 4.486, 23.636], [6.674, 1.785, 18.459], [1.418, 3.196, 23.264], [3.076, 5.505, 20.092], [3.167, 4.486, 23.635], [6.706, 5.682, 20.01], [8.416, 8.446, 23.26], [3.214, 2.957, 17.133], [1.419, 9.701, 21.677], [4.917, 5.836, 18.184], [8.422, 4.323, 19.548], [9.947, 0.506, 20.033], [3.165, 5.859, 22.162], [3.166, 9.736, 23.636], [10.166, 0.613, 22.16], [10.166, 4.489, 23.637], [3.166, 2.046, 23.691], [6.666, 7.295, 23.689], [1.677, 9.213, 19.452], [1.418, 4.45, 21.68], [10.105, 6.97, 18.117], [10.112, 3.148, 19.792], [9.965, 3.92, 15.128], [8.328, 0.356, 17.987], [8.355, 5.726, 18.034], [8.414, 4.451, 21.681], [8.416, 3.195, 23.264], [10.156, 8.424, 19.648], [10.166, 2.047, 23.688], [3.165, 7.295, 23.686], [4.916, 1.724, 21.874], [10.166, 7.298, 23.688], [6.731, 0.451, 20.072], [2.385, 5.057, 17.08], [6.722, 3.169, 19.896], [8.414, 9.7, 21.676], [3.596, 8.342, 19.003], [6.691, 8.382, 19.568], [3.267, 1.069, 16.425], [3.171, 0.131, 20.056], [8.416, 6.975, 21.872], [3.223, 3.169, 19.255], [8.362, 2.939, 17.832], [4.938, 9.666, 19.581], [1.528, 7.566, 18.104], [5.218, 3.043, 17.862], [10.186, 1.642, 18.345], [6.666, 0.61, 22.163], [1.006, 10.447, 18.024], [6.574, 5.133, 15.88], [10.165, 9.739, 23.63], [1.417, 8.446, 23.26], [4.916, 9.697, 21.679], [1.418, 1.727, 21.873], [8.46, 9.528, 19.596], [1.486, 4.222, 19.562], [4.917, 4.448, 21.678], [6.667, 2.045, 23.69], [6.667, 9.736, 23.635], [4.917, 8.443, 23.262], [1.663, 0.63, 14.174], [8.416, 1.726, 21.872], [3.166, 0.61, 22.164], [3.475, 7.025, 17.21], [1.416, 6.975, 21.871], [4.888, 4.367, 19.562], [10.165, 5.861, 22.164], [4.917, 3.194, 23.262], [5.426, 0.242, 17.932], [5.477, 8.063, 17.038], [3.443, 1.827, 14.325], [8.862, 9.883, 16.252], [5.143, 0.484, 14.478], [4.396, 3.52, 15.38], [8.515, 8.36, 17.579], [0.159, 2.057, 14.268], [1.822, 5.532, 13.834], [2.454, 4.622, 12.031], [1.203, 2.872, 17.906], [1.156, 4.927, 15.45], [9.873, 1.058, 16.147], [10.29, 8.996, 15.605], [7.52, 10.061, 14.94], [1.869, 3.093, 15.33], [8.051, 3.768, 15.823], [4.2, 6.168, 15.463], [3.048, 8.698, 16.072], [1.573, 10.128, 15.983], [4.762, 9.849, 16.18], [0.072, 6.2, 16.312]]}, "structure_after_r2SCAN": {"cell_angstrom": [10.5, 10.5, 29.0], "elements": "O O Si O O O O O O Si Si Si Si O O Si O Si O O O Si Si O O Si O O Si O O O O Si O Si Si O O Si O O O O O O O O Si O O O Si O O O O Si Si Si Si O Si Si O O O O O Si O O Hf O O Hf O Hf Hf O O O Hf Hf O O Hf O Hf O Hf O O O Hf O Hf O O O O O Hf O O O O O O O O O O O O O O O O Hf O O Hf Hf O O O Hf O O Hf Hf O O O Hf O O Hf Hf O Hf Hf Hf O O In Ta O O O In O In O Ta O O O O In O O In In O", "tags": "1100100101001000111011101110101010011110011010010110010101100001001110102121212121212111222222121111122122221112111121111112112222112222122121221111111111111111111111", "positions_angstrom": [[0.726, 3.481, 12.194], [4.381, 8.451, 9.912], [0.344, 5.976, 6.236], [9.718, 9.804, 5.425], [4.483, 2.045, 10.061], [4.152, 6.838, 7.923], [7.251, 0.693, 5.309], [8.924, 4.431, 11.372], [0.529, 8.757, 7.544], [6.912, 9.922, 11.438], [0.458, 9.596, 8.916], [3.5, 6.407, 6.496], [5.84, 5.408, 11.853], [6.832, 5.11, 6.786], [0.654, 3.058, 7.968], [5.507, 4.121, 6.655], [6.876, 10.264, 9.844], [9.621, 8.599, 11.217], [8.03, 5.663, 9.193], [6.113, 8.684, 7.929], [1.917, 2.225, 10.1], [4.68, 3.652, 9.703], [8.467, 5.831, 10.752], [4.323, 5.068, 6.04], [0.45, 9.15, 12.02], [1.959, 9.384, 11.414], [5.683, 4.785, 13.324], [5.189, 3.599, 8.163], [0.598, 2.082, 9.231], [5.562, 2.706, 5.783], [7.175, 6.282, 11.619], [8.28, 10.356, 7.513], [6.892, 0.767, 12.355], [6.818, 10.139, 8.196], [4.544, 0.043, 5.393], [3.177, 1.738, 10.951], [5.218, 4.882, 14.902], [5.676, 8.983, 11.988], [9.626, 9.244, 9.733], [5.759, 1.071, 5.946], [3.595, 9.379, 7.544], [4.61, 6.471, 11.717], [5.816, 4.26, 10.715], [9.48, 6.137, 7.166], [3.376, 2.679, 12.282], [8.721, 3.647, 7.517], [3.735, 7.748, 5.534], [1.714, 9.127, 9.828], [0.486, 8.895, 5.91], [9.83, 2.329, 10.18], [9.601, 6.976, 11.032], [1.92, 6.02, 6.714], [4.563, 8.34, 8.348], [9.218, 2.08, 12.774], [1.916, 9.595, 5.465], [3.337, 4.509, 10.044], [0.292, 7.362, 5.34], [4.458, 8.063, 11.461], [6.818, 0.874, 13.977], [8.717, 0.44, 6.041], [3.476, 9.358, 5.915], [0.119, 4.393, 5.758], [10.071, 3.192, 6.752], [9.757, 3.072, 11.634], [9.642, 1.796, 6.04], [0.574, 0.648, 8.54], [2.985, 8.335, 12.092], [2.86, 0.249, 11.464], [7.232, 2.145, 14.841], [8.234, 5.179, 7.654], [8.255, 9.114, 11.875], [5.866, 0.78, 7.542], [6.819, 5.777, 21.814], [10.431, 5.582, 19.445], [5.07, 6.89, 21.523], [6.78, 6.754, 17.789], [6.818, 4.404, 23.286], [6.813, 1.693, 18.124], [1.572, 3.113, 22.914], [3.228, 5.436, 19.742], [3.321, 4.404, 23.285], [6.882, 5.593, 19.639], [8.571, 8.363, 22.91], [3.336, 2.804, 16.89], [1.573, 9.618, 21.328], [5.035, 5.753, 17.892], [8.578, 4.223, 19.223], [10.105, 0.404, 19.703], [3.319, 5.777, 21.812], [3.32, 9.654, 23.286], [10.32, 0.53, 21.81], [10.32, 4.406, 23.287], [3.32, 1.963, 23.341], [6.82, 7.213, 23.339], [1.802, 9.152, 19.157], [1.572, 4.368, 21.33], [10.221, 6.902, 17.844], [10.264, 3.073, 19.457], [10.085, 3.908, 14.995], [8.467, 0.255, 17.675], [8.526, 5.583, 17.632], [8.568, 4.368, 21.331], [8.571, 3.113, 22.914], [10.265, 8.334, 19.347], [10.32, 1.965, 23.338], [3.319, 7.213, 23.337], [5.07, 1.642, 21.524], [10.32, 7.216, 23.338], [6.87, 0.356, 19.73], [2.392, 4.953, 16.977], [6.877, 3.065, 19.577], [8.569, 9.618, 21.326], [3.718, 8.249, 18.728], [6.823, 8.279, 19.177], [3.36, 0.947, 16.172], [3.318, 0.054, 19.698], [8.57, 6.893, 21.523], [3.362, 3.07, 19.0], [8.507, 2.838, 17.539], [5.09, 9.564, 19.24], [1.638, 7.492, 17.846], [5.34, 2.945, 17.59], [10.317, 1.547, 18.039], [6.82, 0.527, 21.814], [1.1, 10.312, 17.686], [6.625, 5.166, 15.733], [10.32, 9.656, 23.28], [1.571, 8.363, 22.91], [5.07, 9.615, 21.329], [1.572, 1.645, 21.523], [8.569, 9.426, 19.266], [1.643, 4.164, 19.187], [5.071, 4.366, 21.328], [6.821, 1.963, 23.34], [6.821, 9.654, 23.285], [5.071, 8.361, 22.912], [1.757, 0.573, 13.91], [8.57, 1.644, 21.522], [3.32, 0.528, 21.814], [3.538, 6.926, 17.013], [1.57, 6.893, 21.522], [5.038, 4.266, 19.245], [10.319, 5.778, 21.814], [5.071, 3.112, 22.912], [5.571, 0.14, 17.595], [5.587, 7.947, 16.702], [3.531, 1.758, 14.112], [8.979, 9.81, 15.937], [5.235, 0.481, 14.257], [4.52, 3.428, 15.192], [8.663, 8.265, 17.234], [0.28, 2.033, 14.1], [1.865, 5.552, 13.602], [2.433, 4.592, 11.878], [1.372, 2.698, 17.624], [1.269, 4.91, 15.226], [9.988, 0.988, 15.87], [10.379, 8.955, 15.196], [7.582, 10.053, 14.696], [1.999, 3.066, 15.078], [8.151, 3.825, 15.643], [4.156, 6.027, 15.256], [3.162, 8.582, 15.816], [1.681, 9.987, 15.668], [4.879, 9.727, 15.871], [0.245, 6.256, 15.995]]}, "run_times": ["melt and quench of 2 cells with the learned potential PET-MAD, 64 runs (166 atoms): 2,047 to 6,101 s each on 4 vCPUs (AMD EPYC, Intel Xeon).", "r²SCAN relaxation, 128 runs (166 atoms): 127 to 1,337 s each on 16 vCPUs (AMD EPYC, Intel Xeon).", "HSE06 single point, 4 runs (166 atoms): 655 to 1,292 s each on 16 vCPUs (AMD EPYC, Intel Xeon)."]}